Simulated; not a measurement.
{"material": "amorphous SiO₂/largely crystalline HfO₂ with an oxide layer of 75% Li and 25% Y", "family": "dipole layers between amorphous silica and largely crystalline hafnia", "design": {"dopant": "Y", "codopant": "Li", "share": 75}, "added_cations_1e14_per_cm2": {"Li": 5.44, "Y": 1.81}, "method": "Learned potentials made this structure. NEP89 quenched the two films, and PET-MAD relaxed them, and then, with every mass set to 25 u, melted the middle of the stack at 5000 K, held it at 3200 K for 4.5 ps, cooled it to 1400 K in 9 ps and then to 100 K, and relaxed it. r²SCAN at 500 eV (PAW, Γ point, dipole correction) then relaxed it for up to 12 steps, towards 0.12 eV/Å. Atoms tagged 0 stayed where the potentials put them, and those tagged 2 moved as one body. The undoped stacks' and crystalline oxides' values were calculated beforehand in the DFT code, with the same PAW files. A threshold shift is the vacuum step of a blank, which is the same stack with a layer of HfO₂, less this stack's.", "check_against_measurements": "This method missed its check: for six elements, differences between mean shifts were 0.32 V off, where 0.25 was allowed and predicting no change gives 0.44. That supports a large change's direction, and not its size. The other quantities are unchecked. No measured shift was compared for Li. Measured with Y alone, in other stacks: −0.14 V for 0.1 nm of its oxide, and −0.22 V for 0.7 nm (Zheng et al., IEEE Transactions on Electron Devices, 2022).", "limits": "There is no silicon channel, gate metal or fixed charge, and the layer was put at the interface by hand. The potentials have no explicit long-range electrostatics. PET-MAD's energies favour large dipoles more than r²SCAN's do, so it probably exaggerates differences between layers. The slab's free faces can set its gap. The melt's height is fixed by an assumed volume for each oxide, which the added thickness mostly repeats.", "note": "This is one small glass. Its step scatters from glass to glass by 0.6 to 1.2 V, depending on the layer, so only the mean of many is a prediction. A state's shares are as the DFT code divides it among the atoms, and another division would give other shares.", "zero_of_the_shifts": "The blank only adds HfO₂ to HfO₂, which should shift nothing, yet its vacuum step lies 0.26 ± 0.05 V from that of the stack with no layer, for an unknown cause. So the zero of these shifts is unsure by about that much, and those from the blank were mostly more negative than the measured ones.", "threshold_shift_of_all_cells_V": {"mean": -0.751, "standard_error": 0.082, "cells": 127, "mean_from_the_stack_with_no_layer": -0.49}, "r2SCAN": {"vacuum_step_hafnia_less_silica_eV": -1.843, "slab_gap_eV": 3.341, "highest_filled_state_shares": {"Si": 0.04, "O": 0.93, "Hf": 0.0, "Li": 0.02, "Y": 0.0}, "lowest_empty_state_shares": {"Si": 0.0, "O": 0.39, "Hf": 0.61, "Li": 0.0, "Y": 0.0}, "threshold_shift_V": -0.022, "largest_force_left_eV_per_angstrom": 0.098, "dopants": {"Li": {"effective_coordination_number": 3.01, "oxygen_bond_angstrom": 1.957, "share_of_its_oxygens_on_Si": 0.59, "share_of_its_oxygens_on_Hf": 0.53}, "Y": {"effective_coordination_number": 5.17, "oxygen_bond_angstrom": 2.209, "share_of_its_oxygens_on_Si": 0.7, "share_of_its_oxygens_on_Hf": 0.4}}, "Si_O_Si_bridges": 39, "oxygens_on_one_Si": 18, "O_O_bonds": 0}, "structure_from_the_learned_potentials": {"cell_angstrom": [10.5, 10.5, 28.0], "elements": "Si O O O O Si O Si O O O O O O O O Si O O O O Si Si O Si Si Si Si O O O O O O O O O Si O O O Si Si O O O Si O Si Si Si Si O O Si O O O O O O O Si Si O O Si Si O Si O O O O O O O Hf O O O O O O Hf Hf Hf Hf Hf Hf Hf O O Hf Hf Hf Hf Hf Hf Hf Hf Hf Hf O O O O O Hf O O O Hf O O Hf O O O O O O O O O O O O O Hf O O Hf O O O O O Hf O O O O O O Li Li Y Li O Y O O Li Li O Li O", "tags": "00000110011001011111111110001000100000011011111001110100100101001111111022111212111212111222212111111221221221112122111222122212221122221112211211111111111111", "positions_angstrom": [[9.438, 1.567, 7.395], [3.667, 6.087, 7.555], [10.252, 8.343, 5.775], [7.912, 2.169, 7.548], [0.241, 3.894, 8.677], [7.765, 6.65, 14.619], [1.768, 2.418, 15.363], [0.986, 3.529, 7.303], [6.335, 0.138, 7.31], [6.47, 5.234, 11.443], [4.002, 2.696, 10.844], [3.45, 8.221, 9.078], [4.907, 9.695, 5.418], [1.472, 2.041, 10.827], [9.073, 8.654, 8.274], [2.402, 3.795, 12.686], [9.404, 4.914, 12.688], [5.166, 0.204, 10.925], [10.068, 4.969, 11.22], [3.114, 1.362, 12.903], [7.195, 8.083, 14.215], [6.266, 6.804, 10.846], [3.36, 10.376, 13.494], [6.828, 5.459, 15.126], [9.63, 4.726, 9.599], [6.342, 1.71, 7.665], [2.511, 9.424, 8.488], [1.383, 8.343, 5.978], [2.937, 9.32, 12.365], [2.467, 2.821, 7.426], [5.47, 8.047, 7.358], [5.261, 2.635, 6.849], [4.893, 10.162, 14.055], [9.355, 0.16, 6.615], [1.267, 4.969, 6.629], [10.402, 2.577, 6.54], [9.43, 6.233, 9.015], [3.481, 10.419, 5.83], [10.253, 1.352, 8.789], [1.734, 10.243, 9.635], [5.43, 6.404, 9.435], [2.72, 5.62, 6.308], [2.127, 6.229, 16.306], [8.309, 3.865, 9.663], [5.93, 2.083, 9.171], [6.935, 1.753, 15.778], [1.729, 4.944, 13.581], [7.583, 8.795, 6.03], [6.082, 9.27, 6.495], [5.314, 1.722, 10.664], [2.722, 2.459, 11.816], [9.112, 7.688, 9.605], [2.229, 6.995, 5.545], [9.953, 0.306, 11.03], [9.071, 9.065, 6.686], [2.196, 9.582, 5.26], [10.328, 1.648, 13.12], [1.453, 8.596, 7.584], [3.56, 4.339, 5.642], [5.469, 7.774, 11.759], [3.37, 10.364, 7.47], [10.27, 8.115, 10.592], [4.518, 7.212, 8.367], [3.714, 2.834, 6.329], [8.23, 3.8, 12.845], [7.662, 7.491, 10.341], [9.636, 0.263, 12.642], [6.644, 3.885, 12.374], [2.25, 5.071, 15.151], [0.632, 0.884, 10.069], [6.527, 2.537, 11.465], [3.457, 1.497, 5.399], [0.269, 9.802, 20.714], [3.774, 2.028, 20.922], [4.114, 9.24, 16.741], [8.835, 8.493, 18.976], [3.332, 6.316, 17.358], [7.272, 0.555, 22.303], [8.83, 7.148, 15.864], [7.268, 9.801, 20.716], [5.557, 0.562, 18.091], [1.831, 7.631, 15.618], [10.496, 9.246, 16.901], [5.52, 6.962, 22.734], [5.893, 3.546, 15.556], [3.772, 0.554, 22.301], [8.456, 2.109, 17.197], [7.161, 9.807, 18.579], [1.992, 9.412, 16.474], [2.021, 8.393, 21.198], [9.021, 3.146, 21.218], [9.019, 4.52, 22.687], [2.022, 1.705, 22.738], [7.26, 4.858, 18.725], [5.521, 8.392, 21.198], [9.791, 7.449, 17.516], [10.471, 2.529, 14.829], [5.513, 0.162, 15.903], [2.941, 2.465, 16.847], [4.134, 4.922, 18.64], [3.892, 9.929, 18.686], [7.27, 5.812, 22.313], [3.77, 5.812, 22.312], [5.483, 8.637, 19.111], [9.02, 6.961, 22.733], [5.519, 9.766, 22.665], [7.141, 9.557, 16.587], [2.018, 4.52, 22.687], [5.522, 3.144, 21.219], [8.126, 0.084, 13.129], [2.122, 3.68, 18.617], [4.35, 3.994, 16.871], [0.27, 5.811, 22.311], [5.752, 6.075, 18.43], [3.769, 4.552, 20.733], [0.272, 0.555, 22.301], [2.358, 10.268, 14.794], [0.106, 4.404, 13.764], [10.386, 9.51, 13.407], [0.27, 4.553, 20.732], [5.52, 4.52, 22.687], [7.271, 4.554, 20.732], [8.965, 3.29, 19.096], [0.271, 2.03, 20.923], [9.024, 9.765, 22.666], [2.019, 6.961, 22.732], [0.791, 5.968, 17.296], [3.771, 7.276, 20.916], [0.27, 7.275, 20.915], [9.021, 8.391, 21.198], [10.074, 3.402, 16.786], [8.586, 0.695, 18.53], [2.023, 3.144, 21.218], [9.022, 1.704, 22.74], [7.27, 7.275, 20.915], [7.273, 2.03, 20.924], [9.476, 1.097, 15.764], [9.094, 5.805, 18.569], [0.102, 4.362, 18.469], [5.524, 1.705, 22.74], [2.022, 9.767, 22.667], [2.238, 8.764, 18.789], [7.289, 3.808, 17.079], [3.766, 9.8, 20.713], [2.551, 0.724, 17.714], [6.538, 4.275, 9.517], [10.213, 10.127, 18.829], [1.118, 8.215, 12.187], [8.175, 2.242, 10.486], [4.438, 1.861, 15.712], [8.746, 9.484, 14.997], [5.569, 3.57, 19.191], [1.662, 6.332, 12.885], [6.311, 9.139, 12.847], [4.925, 7.486, 17.391], [5.634, 3.681, 13.592], [4.362, 9.094, 11.139], [8.822, 6.256, 13.369]]}, "structure_after_r2SCAN": {"cell_angstrom": [10.5, 10.5, 28.0], "elements": "Si O O O O Si O Si O O O O O O O O Si O O O O Si Si O Si Si Si Si O O O O O O O O O Si O O O Si Si O O O Si O Si Si Si Si O O Si O O O O O O O Si Si O O Si Si O Si O O O O O O O Hf O O O O O O Hf Hf Hf Hf Hf Hf Hf O O Hf Hf Hf Hf Hf Hf Hf Hf Hf Hf O O O O O Hf O O O Hf O O Hf O O O O O O O O O O O O O Hf O O Hf O O O O O Hf O O O O O O Li Li Y Li O Y O O Li Li O Li O", "tags": "00000110011001011111111110001000100000011011111001110100100101001111111022111212111212111222212111111221221221112122111222122212221122221112211211111111111111", "positions_angstrom": [[9.438, 1.567, 7.395], [3.667, 6.087, 7.555], [10.252, 8.343, 5.775], [7.912, 2.169, 7.548], [0.241, 3.894, 8.677], [7.802, 6.798, 14.53], [1.812, 2.587, 15.242], [0.986, 3.529, 7.303], [6.335, 0.138, 7.31], [6.514, 5.307, 11.44], [4.042, 2.762, 10.804], [3.45, 8.221, 9.078], [4.907, 9.695, 5.418], [1.511, 2.107, 10.764], [9.073, 8.654, 8.274], [2.422, 3.913, 12.597], [9.43, 5.006, 12.661], [5.216, 0.27, 11.036], [10.087, 4.976, 11.197], [3.119, 1.476, 12.863], [7.251, 8.233, 14.118], [6.275, 6.86, 10.836], [3.379, 10.496, 13.454], [6.861, 5.607, 15.019], [9.635, 4.732, 9.588], [6.342, 1.71, 7.665], [2.511, 9.424, 8.488], [1.383, 8.343, 5.978], [2.947, 9.42, 12.351], [2.467, 2.821, 7.426], [5.47, 8.047, 7.358], [5.261, 2.635, 6.849], [4.914, 10.294, 14.009], [9.355, 0.16, 6.615], [1.267, 4.969, 6.629], [10.402, 2.577, 6.54], [9.43, 6.233, 9.015], [3.481, 10.419, 5.83], [10.253, 1.352, 8.789], [1.763, 10.264, 9.638], [5.436, 6.422, 9.438], [2.72, 5.62, 6.308], [2.16, 6.395, 16.218], [8.31, 3.882, 9.652], [5.958, 2.053, 9.18], [6.967, 1.91, 15.725], [1.768, 5.064, 13.504], [7.583, 8.795, 6.03], [6.082, 9.27, 6.495], [5.353, 1.775, 10.689], [2.743, 2.556, 11.758], [9.12, 7.694, 9.596], [2.229, 6.995, 5.545], [10.019, 0.349, 11.028], [9.071, 9.065, 6.686], [2.196, 9.582, 5.26], [10.376, 1.786, 13.064], [1.453, 8.596, 7.584], [3.56, 4.339, 5.642], [5.478, 7.843, 11.737], [3.37, 10.364, 7.47], [10.264, 8.145, 10.584], [4.518, 7.212, 8.367], [3.714, 2.834, 6.329], [8.254, 3.901, 12.884], [7.667, 7.531, 10.322], [9.682, 0.391, 12.626], [6.682, 3.964, 12.364], [2.293, 5.23, 15.073], [0.672, 0.925, 10.047], [6.569, 2.622, 11.448], [3.457, 1.497, 5.399], [0.309, 10.0, 20.638], [3.814, 2.226, 20.846], [4.147, 9.418, 16.697], [8.872, 8.658, 18.899], [3.362, 6.49, 17.277], [7.312, 0.753, 22.227], [8.849, 7.294, 15.796], [7.308, 9.999, 20.64], [5.61, 0.752, 18.039], [1.861, 7.803, 15.548], [10.52, 9.396, 16.846], [5.56, 7.16, 22.658], [5.93, 3.701, 15.512], [3.812, 0.752, 22.225], [8.486, 2.274, 17.13], [7.203, 9.97, 18.504], [2.019, 9.571, 16.442], [2.06, 8.591, 21.122], [9.061, 3.344, 21.142], [9.059, 4.718, 22.612], [2.062, 1.903, 22.662], [7.29, 5.037, 18.647], [5.561, 8.59, 21.122], [9.823, 7.595, 17.435], [10.499, 2.669, 14.773], [5.538, 0.318, 15.831], [2.957, 2.647, 16.749], [4.165, 5.098, 18.555], [3.94, 10.146, 18.619], [7.31, 6.01, 22.237], [3.81, 6.01, 22.236], [5.518, 8.83, 19.047], [9.06, 7.159, 22.658], [5.559, 9.964, 22.589], [7.149, 9.699, 16.52], [2.058, 4.718, 22.611], [5.562, 3.342, 21.143], [8.168, 0.242, 13.104], [2.164, 3.868, 18.545], [4.377, 4.169, 16.795], [0.31, 6.009, 22.235], [5.788, 6.253, 18.353], [3.808, 4.75, 20.657], [0.311, 0.753, 22.226], [2.396, 10.425, 14.768], [0.15, 4.539, 13.728], [10.421, 9.643, 13.405], [0.309, 4.751, 20.656], [5.56, 4.718, 22.611], [7.311, 4.752, 20.656], [9.0, 3.467, 19.024], [0.311, 2.228, 20.847], [9.063, 9.963, 22.59], [2.059, 7.159, 22.656], [0.826, 6.128, 17.208], [3.811, 7.474, 20.841], [0.31, 7.473, 20.839], [9.061, 8.589, 21.123], [10.124, 3.553, 16.72], [8.62, 0.863, 18.463], [2.062, 3.342, 21.142], [9.062, 1.902, 22.664], [7.31, 7.473, 20.84], [7.312, 2.228, 20.848], [9.509, 1.244, 15.72], [9.135, 5.976, 18.504], [0.133, 4.53, 18.389], [5.563, 1.902, 22.665], [2.062, 9.965, 22.591], [2.276, 8.966, 18.714], [7.352, 3.998, 16.994], [3.806, 9.998, 20.638], [2.586, 0.922, 17.644], [6.547, 4.322, 9.527], [10.241, 10.283, 18.74], [1.119, 8.331, 12.167], [8.163, 2.234, 10.395], [4.469, 2.014, 15.674], [8.772, 9.634, 14.964], [5.612, 3.757, 19.109], [1.708, 6.441, 12.788], [6.336, 9.274, 12.758], [4.946, 7.676, 17.325], [5.645, 3.764, 13.558], [4.366, 9.159, 11.121], [8.874, 6.376, 13.305]]}, "run_times": ["melt and quench of 2 cells with the learned potential PET-MAD, 64 runs (158 atoms): 1,985 to 5,179 s each on 4 vCPUs (AMD EPYC, Intel Xeon).", "r²SCAN relaxation, 127 runs (158 atoms): 90 to 595 s each on 16 vCPUs (AMD EPYC, Intel Xeon).", "HSE06 single point, 4 runs (158 atoms): 403 to 1,016 s each on 16 vCPUs (AMD EPYC, Intel Xeon)."]}